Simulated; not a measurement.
{"formula": "MnPd3Al4", "space_group": "P4/mmm", "property": "Bader charges", "method": {"name": "r²SCAN, with Bader's analysis of the density", "program": "our DFT code", "known_error": "In our tests on over 100 crystals, our DFT code's and VASP's mean charges of an element differed by 0.01 e in the median, and by about 0.3 e at most, in perchlorates, where our DFT code's match a calculation with all the electrons."}, "notes": ["Sites are numbered by element in the order of the structure's list, and are given only where an element's atoms differ by 0.05 e or more.", "A Bader charge is not an oxidation state: in a salt it's usually smaller, and in an alloy it also counts how the atoms share the space.", "Our own script averages the atoms' charges, and gives any maximum of the density on a bond between two like atoms of a non-metal or metalloid to those atoms.", "Electrons between the atoms, as in an electride, count as an atom's unless the density has a maximum there.", "The remaining notes are on the crystal's structure and ground state.", "r²SCAN can give a metal moments that are too large, or that the real one lacks, and can choose the wrong order."], "structure": {"cell": {"a": 2.99, "c": 12.682}, "sites": [["Mn", "1a", 0, 0, 0], ["Pd", "1b", 0, 0, 0.5], ["Pd", "2g", 0, 0, 0.2519], ["Al", "2h", 0.5, 0.5, 0.127], ["Al", "2h", 0.5, 0.5, 0.3764]], "relaxed_in": "r²SCAN", "starting_structure": "a calculated one from the Alexandria database"}, "values": {"mean_charges_e": {"Mn": -0.5, "Pd": -1.82, "Al": 1.49}, "charges_of_unlike_sites_e": {"Pd1": -1.85, "Pd2": -1.8, "Al1": 1.14, "Al2": 1.83}, "mean_basin_volumes_Å3": {"Mn": 16.2, "Pd": 21.7, "Al": 8.0}}, "ground_state": {"method": "r²SCAN", "program": "our DFT code", "energy_above_hull_meV_per_atom": 41, "magnetic_order": "antiferromagnetic"}, "run_times": {"this_property": ["Our DFT code, r²SCAN single point with Bader charges (16 atoms, 392 k-points, spin-polarised): 28 s on 16 vCPUs (AMD EPYC)."]}}